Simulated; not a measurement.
{"formula": "K2MgGeSe4", "space_group": "I-42m", "property": "relaxed structure and formation energy", "method": {"name": "r²SCAN+rVV10", "program": "dft", "known_error": "On compounds with a large volume per atom in our tests, it missed measured formation enthalpies by 0.06 eV per atom and volumes by 1.7% on average. Its competing phases and elements may have used any of our builds. Put on one zero, their energies agreed within 0.13 meV per atom in nine of ten, but about one magnetic run in fifty ended in another state."}, "notes": ["A learned potential took the relaxation's first steps, and DFT finished it. No distortion of lower symmetry was looked for, except any that an order of spins or orbitals brings, so the crystal may be unstable against one.", "The hull is built from a list of measured and predicted phases of these elements, in the same method. Most of those were relaxed by a learned potential and then loosely by DFT, which in a few left the potential's cell as it was.", "The formation energy is relative to bcc K, hcp Mg, diamond Ge and trigonal Se.", "Our list of phases has no other structure of this formula, so none was compared.", "The gap in r²SCAN+rVV10 is typically 20 to 30% too narrow, by our tests."], "values": {"formation_energy_eV_per_atom": -1.142, "energy_above_hull_meV_per_atom": 0, "cohesive_energy_eV_per_atom": 3.46, "band_gap_eV": 2.33, "gap_is_direct": false, "least_direct_gap_eV": 2.34, "density_g_per_cm3": 3.86, "volume_Å3_per_atom": 26.37, "magnetic_order": "none", "dimensions_of_bonding": 3, "is_polar": false, "nearest_neighbours_Å": {"Ge–Se": 2.38, "Mg–Se": 2.6, "K–K": 3.32}, "neighbours": {"K": "2 K at 3.32 Å and 8 Se (4 at 3.33 and 4 at 3.49 Å)", "Mg": "4 Se at 2.60 Å [MgSe₄ tetrahedron, angles 91 to 120°]", "Ge": "4 Se at 2.38 Å [GeSe₄ tetrahedron, angles 102 to 113°]", "Se": "1 Ge at 2.38 Å, 1 Mg at 2.60 Å and 4 K (2 at 3.33 and 2 at 3.49 Å)"}, "shortest_distances_of_other_pairs_Å": {"Mg–Ge": 3.32, "K–Mg": 3.99, "K–Ge": 3.99}, "lowest_mixture_of_other_formulas": [{"formula": "K2GeSe3", "space_group": "P-1", "share_of_atoms": 0.75, "formation_energy_eV_per_atom": -1.009, "structure_is_from": "the Materials Project"}, {"formula": "MgSe", "space_group": "Fm-3m", "share_of_atoms": 0.25, "formation_energy_eV_per_atom": -1.473, "structure_is_from": "the Materials Project"}], "energy_above_that_mixture_meV_per_atom": -16}, "structure": {"cell": {"a": 7.973, "c": 6.638}, "sites": [["K", "4c", 0, 0.5, 0], ["Mg", "2a", 0, 0, 0], ["Ge", "2b", 0, 0, 0.5], ["Se", "8i", 0.1645, 0.1645, 0.2753]], "relaxed_in": "r²SCAN+rVV10", "before_relaxation": {"source": "a calculated one, made by putting other elements into a structure from the Materials Project or the Crystallography Open Database and relaxing it with the learned potential PET-OMat", "space_group": "I-42m", "cell": {"a": 8.184, "c": 6.753}, "sites": [["K", "4c", 0, 0.5, 0], ["Mg", "2a", 0, 0, 0], ["Ge", "2b", 0, 0, 0.5], ["Se", "8i", 0.1619, 0.1619, 0.2751]]}}, "notes_on_the_results": {"notes": ["Through its 4 Se, Mg shares edges with 2 Ge. Through its 4 Se, Ge shares edges with 2 Mg. That count leaves out K.", "The relaxed crystal is itself among the listed phases, one from Alexandria.", "No moments survive from a start with parallel spins.", "The band gap is indirect, from a point near k = (0.19, 0.19, 0) to the zone-boundary point k = (1, 0, 0). The least direct gap lies at the zone-boundary point k = (1, 0, 0). Here k is in the reciprocal axes of the conventional cell."]}, "run_times": {"relaxation_and_ground_state": ["r²SCAN+rVV10 single point, 2 runs (8 atoms): 8 s (192 k-points) and 18 s (45 k-points, spin-polarised) on 4 vCPUs.", "r²SCAN+rVV10 relaxation (8 atoms, 45 k-points, 6 steps): 14 s on 4 vCPUs (Intel Xeon Platinum 8488C).", "r²SCAN+rVV10 single point with band energies, 2 runs (8 atoms, 45 k-points): 9 s (bands at 36 k-points) and 14 s (bands at 18 k-points) on 4 vCPUs (Intel Xeon).", "Together these used 4.2 vCPU-minutes."]}}